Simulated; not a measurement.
{"formula": "BiVO4", "space_group": "I4_1/a", "property": "band gap under pressure", "method": {"name": "r²SCAN, from cells of slightly less and more volume with the shape and atoms relaxed, at 0 K", "program": "dft", "known_error": "In our tests of r²SCAN on nine mostly stiff crystals without moments, the gap's dE/d ln V was on average 1.0 eV from the measured one and its dE/dP 7 meV per GPa, though a soft crystal's error per GPa can be many times that."}, "notes": ["The slopes leave out spin–orbit coupling, which can change them.", "The remaining notes are on the crystal's structure and ground state.", "With spin–orbit coupling a gap in r²SCAN is usually too narrow, so it needn't be nearer the real one than the gap without."], "structure": {"origin_choice": 2, "cell": {"a": 5.121, "c": 11.621}, "sites": [["Bi", "4a", 0, 0.25, 0.125], ["V", "4b", 0, 0.25, 0.625], ["O", "16f", 0.1391, 0.0011, 0.7037]], "relaxed_in": "r²SCAN", "starting_structure": "a calculated one from the Materials Project"}, "values": {"gap_slope_with_pressure_meV_per_GPa": -25.1, "gap_slope_with_log_volume_eV": 3.49, "least_direct_gap_slope_with_log_volume_eV": 2.96, "hydrostatic_bulk_modulus_GPa": 139}, "measured": ["Measured on BiVO4 (C2/c): bulk modulus 150 GPa."], "ground_state": {"method": "r²SCAN", "program": "dft", "energy_above_hull_meV_per_atom": 0, "band_gap_eV": 2.42, "band_gap_with_spin_orbit_eV": 2.28, "magnetic_order": "none"}, "notes_on_the_results": {"notes": ["With 2% less and more volume (steps of 0.02 in ln V), and the shape and atoms relaxed, the pressure changes by +2.92 and −2.65 GPa, which is a bulk modulus of 139 GPa. Each 1% of volume changes a by 0.27% and c by 0.45%.", "The r²SCAN gap changes by −73 meV when squeezed and by +66 meV when stretched, so dE/d ln V is 3.49 eV and dE/dP is −25.1 meV per GPa.", "The least direct gap changes by −63 meV when squeezed and by +55 meV when stretched, so its dE/d ln V is 2.96 eV and its dE/dP is −21.2 meV per GPa.", "The remaining notes are on the crystal's structure and ground state.", "The crystal's relaxation began in space group C2/c with 12 atoms in the primitive cell, and ended within 0.03 Å of the higher symmetry of space group I4_1/a.", "Without spin–orbit coupling, a wide gap in r²SCAN of an oxide of Bi is typically within about 10% of the measured edge of absorption."]}, "run_times": {"this_property": ["r²SCAN relaxation in a fixed cell, 5 runs (12 atoms, 256 k-points): from 6 s (1 step) to 21 s (4 steps) on 16 vCPUs, summing to 75 s.", "r²SCAN single point with band energies, 3 runs (12 atoms, 75 k-points, bands at 29 k-points): 9 to 10 s each on 4 vCPUs (Intel Xeon), summing to 28 s.", "Together these used 22 vCPU-minutes."]}}